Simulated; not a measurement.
{"formula": "C28H24CoN18", "space_group": "P-1", "property": "band gap", "method": {"name": "HSE06, without phonons or spin–orbit coupling", "program": "dft", "known_error": "In our tests on 44 magnetic insulators of 3d metals, HSE06 missed the measured gap, mostly an edge of absorption, by 0.7 eV on average, and was usually too wide."}, "notes": ["The least direct gap is taken within one spin.", "HSE06 can open a false gap in a magnetic chalcogenide, pnictide or intermetallic compound of V, Cr, Fe, Co or Ni that is really a metal, or make a real gap far too wide: in one of our tests three times the measured one.", "Excitations within a partly filled d shell can absorb light far below this gap.", "Coordinates of k are in the reciprocal axes of the conventional cell.", "The remaining notes are on the crystal's structure and ground state.", "r²SCAN+rVV10 can choose the wrong magnetic order, or give one to a crystal that really has none."], "caution": "The crystal's structure or ground state is in some doubt; see the notes after the results.", "structure": {"cell": {"a": 8.157, "b": 9.213, "c": 9.44, "alpha": 93.86, "beta": 94.48, "gamma": 98.01}, "sites": [["Co", "1a", 0, 0, 0], ["C", "2i", 0.0797, 0.9966, 0.334], ["C", "2i", 0.1631, 0.342, 0.0188], ["C", "2i", 0.1441, 0.3984, 0.4108], ["C", "2i", 0.1879, 0.3526, 0.544], ["C", "2i", 0.2047, 0.5392, 0.3774], ["C", "2i", 0.23, 0.8705, 0.2199], ["C", "2i", 0.2313, 0.7976, 0.8465], ["C", "2i", 0.2896, 0.4496, 0.6435], ["C", "2i", 0.31, 0.6362, 0.4753], ["C", "2i", 0.3364, 0.0215, 0.8545], ["C", "2i", 0.3405, 0.5602, 0.0513], ["C", "2i", 0.351, 0.5914, 0.6108], ["C", "2i", 0.3854, 0.7833, 0.4296], ["C", "2i", 0.4588, 0.692, 0.7243], ["N", "2i", 0.1122, 0.218, 0.0271], ["N", "2i", 0.113, 0.9554, 0.1997], ["N", "2i", 0.1688, 0.9418, 0.4346], ["N", "2i", 0.2018, 0.48, 0.0029], ["N", "2i", 0.2044, 0.9309, 0.8937], ["N", "2i", 0.2639, 0.8614, 0.359], ["N", "2i", 0.3727, 0.809, 0.7828], ["N", "2i", 0.4414, 0.9517, 0.7867], ["N", "2i", 0.4571, 0.6476, 0.0888], ["H", "2i", 0.0137, 0.9358, 0.6414], ["H", "2i", 0.0637, 0.3245, 0.3323], ["H", "2i", 0.1423, 0.2424, 0.5707], ["H", "2i", 0.1546, 0.6947, 0.8588], ["H", "2i", 0.1689, 0.5743, 0.2735], ["H", "2i", 0.2936, 0.8175, 0.1399], ["H", "2i", 0.3242, 0.4153, 0.748], ["H", "2i", 0.3563, 0.1393, 0.8774], ["H", "2i", 0.448, 0.8566, 0.5187], ["H", "2i", 0.4287, 0.2517, 0.3142], ["H", "2i", 0.4757, 0.7664, 0.3527], ["H", "2i", 0.4961, 0.6294, 0.8123]], "relaxed_in": "r²SCAN+rVV10", "starting_structure": "a measured one from the Crystallography Open Database"}, "values": {"band_gap_eV": 4.32, "gap_type": "indirect, but nearly direct", "valence_top_at": "zone-boundary point k = (0.5, 0, 0)", "conduction_bottom_at": "zone-boundary point k = (0, 0, 0.5)", "least_direct_gap_eV": 4.33, "least_direct_gap_at": "zone-boundary point k = (0.5, 0, 0)"}, "ground_state": {"method": "r²SCAN+rVV10", "program": "dft", "energy_above_hull_meV_per_atom": 241, "band_gap_eV": 1.66, "magnetic_order": "ferromagnetic", "kind_of_order_is_decided_in_this_method": false}, "notes_on_the_results": {"notes": ["Both edges belong to the minority spin.", "The remaining notes are on the crystal's structure and ground state.", "The magnetic order is undecided, since the lowest states are too close to rank with confidence. The spins lie 8.2 Å or more apart and hardly couple, so they would be paramagnetic at all but the lowest temperatures."]}, "run_times": {"this_property": ["HSE06 single point with band energies (71 atoms, 12 k-points, bands at 6 k-points, spin-polarised): 90 s on 32 vCPUs (AMD EPYC)."]}}